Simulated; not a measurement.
{"formula": "Li2S", "space_group": "Fm-3m", "property": "relaxed structure and ground state", "method": {"name": "PBE+D3", "program": "dft", "in_general": "The crystal is relaxed with density functional theory in a plane-wave PAW code, using PBE+D3, with spin. That is PBE, a GGA functional, with the D3(BJ) correction for dispersion forces. DFT starts from a learned potential's guess (PET-MAD or PET-OMat) where that lies near the starting structure, and from the starting structure too where the guess goes far. A few collinear magnetic orders are tried wherever a moment survives, and the relaxation keeps the starting symmetry unless such an order lowers it. All this is at 0 K, for perfectly ordered crystals, without zero-point energy, spin–orbit coupling or a Hubbard U."}, "structure": {"cell": {"a": 5.569}, "sites": [["Li", "8c", 0.25, 0.25, 0.25], ["S", "4a", 0, 0, 0]], "relaxed_in": "PBE+D3", "starting_structure": "a measured one from the Crystallography Open Database", "before_relaxation": {"space_group": "Fm-3m", "cell": {"a": 5.723}, "sites": [["Li", "8c", 0.25, 0.25, 0.25], ["S", "4a", 0, 0, 0]]}}, "values": {"volume_Å3_per_atom": 14.39, "density_g_per_cm3": 1.77, "formation_energy_eV_per_atom": -1.446, "band_gap_eV": 3.34, "least_direct_gap_eV": 4.63, "magnetic_order": "none"}, "measured": ["Measured at an unlisted temperature: a = 5.723 Å (Solid State Ionics, Proc. Symp. A2 Int. Conf. Adv. Mater. 1991, 325, 1992; COD 1539542). The relaxed volume is 7.9% smaller."], "notes_on_the_results": {"notes": ["Relaxed Li₂S: space group Fm-3m, 3 atoms in the primitive cell, 14.39 Å³ per atom, 1.77 g/cm³", "Neighbours: Li has 4 S at 2.41 Å [LiS₄ tetrahedron]. S has 8 Li at 2.41 Å [SLi₈ cube]. The shortest Li–Li distance is 2.78 Å.", "Formation energy: −1.446 eV per atom, from bcc Li (space group Im-3m) and orthorhombic S₈ (space group Fddd).", "Magnetism: no moments survive from a start with parallel spins.", "Band gap (PBE+D3): 3.34 eV, indirect, from Γ to X. The least direct gap is 4.63 eV, at Γ."]}, "run_times": {"this_calculation": ["PBE+D3 single point, 2 runs (3 atoms): 3 s (6×6×6 k-mesh, spin-polarised) and 6 s (1,024 k-points) on 4 vCPUs (Intel Xeon).", "PBE+D3 relaxation (3 atoms, 6×6×6 k-mesh, 5 steps): 4 s on 4 vCPUs (Intel Xeon).", "PBE+D3 single point with band energies, 3 runs (3 atoms, 6×6×6 k-mesh): from 3 s (bands at 6 k-points) to 4 s (bands at 11 k-points) on 4 vCPUs (Intel Xeon), summing to 11 s.", "s-dftd3, D3 dispersion energies at several volumes (3 atoms): 1 s on 4 vCPUs (Intel Xeon).", "Together these used 1.7 vCPU-minutes."]}}